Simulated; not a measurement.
{"formula": "Ni2Co(PO4)2", "space_group": "P2_1", "property": "lattice thermal conductivity", "of": {"temperature_K": 600}, "method": {"name": "the phonons' Boltzmann equation with three-phonon, four-phonon and isotope scattering but none by spins, and wave-like tunnelling between branches, on forces from r²SCAN+U", "program": "The DFT code, phono3py 4.13 and FourPhonon 1.3, with our own scripts for the force constants", "known_error": "In our test of r²SCAN near 300 K on 44 crystals that are bonded in three dimensions, it lay typically 13% above single crystals' measured values and 50% above polycrystals', and one in ten was off by a factor of 2. None of those was a metal or a magnet, or held hydrogen."}, "notes": ["The crystal is taken as perfectly ordered, and any mixing of its elements on one kind of site, as in a solid solution, would usually lower the conductivity, and greatly if their masses differ widely.", "The conductivity is a mean over directions, for the perfect lattice as it is at 0 K, whether or not that survives to this temperature.", "The force constants were fitted to the forces in 142 randomly displaced supercells, with Born charges found by perturbation theory with PBEsol+U, on the crystal as relaxed in that, with a U of 3.32 eV on Co and 6.2 eV on Ni.", "The forces are those of the antiferromagnetic state that was calculated, at 0 K. Heat that the spins carry is left out, and so is their scattering of phonons. That scattering would lower the lattice's part, above all where the spins are disordered. In our test at 300 K, MnF₂, MnO and MnTe, and NiO and Fe₂O₃ with a U, came out at 0.7 to 1.4 times their measured conductivities, but Cr₂O₃ at 3.4 times.", "The strongest bonds set the cubic forces' share, which says little of a loosely held atom.", "The carriers' medians are weighted by the heat that each mode carries, and that of the free path needn't be the product of the other two. These medians follow whichever modes still carry the heat, so more scattering can raise them.", "Branches are counted from the lowest at each wavevector.", "The phonons' mesh has 189 wavevectors, and a listed mode's share of the heat is that of all its equivalent wavevectors together. The modes nearest Γ also stand for the longer waves that the mesh misses, so their shares, and those of the lowest frequencies, depend on the mesh.", "Tunnelling between branches is in the conductivity, and is left out of the shares of the heat and of the medians.", "An element's sites are numbered in the order in which the structure lists them.", "The heat capacity and the diffusivity too are the vibrations' alone.", "Wavevectors q are in the reciprocal axes of the conventional cell.", "The remaining notes are on the crystal's structure and ground state.", "In our tests on oxides, the gap in r²SCAN with a U missed measured ones by 0.5 eV on average, and was about as often too wide as too narrow.", "r²SCAN+U can choose the wrong magnetic order, or give one to a crystal that really has none."], "structure": {"cell": {"a": 5.884, "b": 4.713, "c": 10.19, "beta": 91.17}, "sites": [["Ni", "2a", -0.0034, 0, 0.2529], ["Ni", "2a", 0.258, 0.5131, 0.4756], ["Co", "2a", 0.2622, 0.9804, 0.9765], ["P", "2a", 0.242, 0.4236, 0.1576], ["P", "2a", 0.25, 0.0773, 0.6531], ["O", "2a", 0.0356, 0.2327, 0.5869], ["O", "2a", 0.0282, 0.2678, 0.0934], ["O", "2a", 0.2244, 0.7464, 0.1515], ["O", "2a", 0.2325, 0.7542, 0.6466], ["O", "2a", 0.2449, 0.3067, 0.2987], ["O", "2a", 0.2476, 0.1913, 0.7945], ["O", "2a", 0.4374, 0.3105, 0.0747], ["O", "2a", 0.4475, 0.1977, 0.5745]], "relaxed_in": "r²SCAN+U (U = 2.4 eV on Ni and 2.3 eV on Co)", "starting_structure": "a calculated one from the Materials Project"}, "values": {"conductivity_W_per_m_K": 3.1, "conductivity_by_axis_W_per_m_K": {"a": 2.7, "b": 4.0, "c": 2.7}, "principal_conductivities_W_per_m_K": [2.2, 3.2, 4.0], "isotopically_pure_conductivity_W_per_m_K": 3.1, "conductivity_in_100_nm_grains_W_per_m_K": 2.6, "conductivity_by_axis_within_one_100_nm_grain_W_per_m_K": {"a": 2.2, "b": 3.2, "c": 2.3}, "frequency_below_which_heat_is_carried_in_100_nm_grains_cm-1": {"50%": 76, "90%": 176}, "percent_of_heat_by_the_lowest_three_branches_in_100_nm_grains": 69, "lattice_thermal_diffusivity_mm2_per_s": 0.93, "isochoric_heat_capacity_MJ_per_m3_K": 3.34, "heat_carriers": {"median_free_path_nm": 17, "median_speed_km_per_s": 3.3, "median_lifetime_ps": 4.4, "percent_of_heat_capacity_that_carries_half_the_heat": 0.6}, "frequency_below_which_heat_is_carried_cm-1": {"50%": 67, "90%": 153}, "percent_of_heat_by_frequency_cm-1": {"0 to 50": 27, "50 to 75": 31, "75 to 100": 16, "100 to 125": 12, "125 to 150": 4, "150 to 175": 2, "175 to 200": 2, "200 to 225": 1, "225 to 250": 1, "over 250": 4}, "percent_of_heat_by_branch": {"1": 27, "2": 29, "3": 19, "4": 7, "5": 5, "6": 1, "7 to 78": 12}, "modes_that_carry_the_most_heat": [{"branch": 3, "at": "q = (0, 1/9, 0)", "equivalent_wavevectors": 2, "frequency_cm-1": 56, "speed_km_per_s": 6.9, "lifetime_ps": 16, "percent_of_heat": 6.8}, {"branch": 2, "at": "q = (0, 1/9, 1/3)", "equivalent_wavevectors": 4, "frequency_cm-1": 49, "speed_km_per_s": 3.6, "lifetime_ps": 13, "percent_of_heat": 3.7}, {"branch": 2, "at": "q = (1/7, 1/9, 0)", "equivalent_wavevectors": 4, "frequency_cm-1": 44, "speed_km_per_s": 3.9, "lifetime_ps": 12, "percent_of_heat": 3.2}, {"branch": 3, "at": "q = (1/7, 0, 0)", "equivalent_wavevectors": 2, "frequency_cm-1": 51, "speed_km_per_s": 6.3, "lifetime_ps": 7.7, "percent_of_heat": 3.0}, {"branch": 3, "at": "q = (1/7, 1/9, 0)", "equivalent_wavevectors": 4, "frequency_cm-1": 72, "speed_km_per_s": 6.2, "lifetime_ps": 4.2, "percent_of_heat": 2.7}, {"branch": 1, "at": "q = (1/7, 0, 0)", "equivalent_wavevectors": 2, "frequency_cm-1": 27, "speed_km_per_s": 3.4, "lifetime_ps": 21, "percent_of_heat": 2.4}, {"branch": 2, "at": "q = (1/7, 0, 0)", "equivalent_wavevectors": 2, "frequency_cm-1": 28, "speed_km_per_s": 3.4, "lifetime_ps": 21, "percent_of_heat": 2.4}, {"branch": 1, "at": "q = (1/7, 1/9, 0)", "equivalent_wavevectors": 4, "frequency_cm-1": 39, "speed_km_per_s": 3.4, "lifetime_ps": 11, "percent_of_heat": 2.3}], "heat_capacity_weighted_anharmonic_linewidth_percent_of_frequency": 3.7, "cubic_forces_at_classical_thermal_displacements_percent_of_harmonic": 19, "four_phonon_percent_of_heat_carrying_phonons_scattering": 9, "tunnelling_percent_of_conductivity": 18}, "ground_state": {"method": "r²SCAN+U", "program": "dft", "energy_above_hull_meV_per_atom": 2, "magnetic_order": "antiferromagnetic"}, "notes_on_the_results": {"notes": ["The direction of the lowest principal value lies 44° from the normal to b and c.", "The conductivity would be 9% higher without four-phonon scattering, and unchanged in the relaxation-time approximation.", "Our own correction for the longest sound waves, which phono3py's mesh samples poorly, gives 14% of the conductivity.", "The grains' walls are taken to scatter every phonon. The conductivity in grains includes 0.58 W/(m K) of tunnelling, which was calculated again with the walls' scattering added to the modes' widths. The values by axis within one grain include tunnelling.", "Tunnelling isn't calculated again for the mean values without four-phonon scattering and with one isotope of each element, but is held at 0.58 W/(m K).", "By the fitted force constants, the lowest optical mode at Γ is 97 cm⁻¹, moving the atoms mostly along a, with 35% of its kinetic energy on O, 32% on Ni (29% on Ni1), 19% on P (13% on P1) and 15% on Co; and the lowest mode of the waves that double the cell, at q = (0, 0, 1/2), is 53 cm⁻¹, moving the atoms mostly along a, with 43% of its kinetic energy on Ni (26% on Ni2 and 17% on Ni1), 33% on O and 17% on P (12% on P2). A mode can be low because its atoms are heavy, so these shares needn't show which atom is held most loosely.", "A separate calculation of its harmonic spectrum, by frozen waves, found no imaginary mode at its own wavevectors."]}, "run_times": {"this_property": ["Drawing of randomly displaced supercells: 4 s on 4 vCPUs (Intel Xeon).", "r²SCAN+U single point, 101 runs (spin-polarised): from 82 s (78 atoms, 6 k-points) to 35 min (130 atoms, 6 k-points) on 4 vCPUs, summing to 11 h.", "r²SCAN+U single point, 36 runs (spin-polarised): from 31 s (104 atoms, 2 k-points) to 13 min (104 atoms, 2×2×2 k-mesh) on 16 vCPUs, summing to 85 min.", "r²SCAN+U single point, 9 runs (spin-polarised): from 5 s (78 atoms, 2×2×2 k-mesh) to 8 s (104 atoms, 6 k-points) on one H100 GPU, summing to 58 s.", "PBEsol+U single point, 3 runs (26 atoms, spin-polarised): from 56 s (36 k-points) to 7.5 min (128 k-points) on 4 vCPUs, summing to 10 min.", "PBEsol+U search for the lowest filling of the orbitals (26 atoms, 12 k-points, spin-polarised, light settings): 4.7 min on 4 vCPUs (Intel Xeon 6975P-C).", "PBEsol+U relaxation (26 atoms, 36 k-points, spin-polarised, 6 steps): 70 s on 4 vCPUs (AMD EPYC 9R45).", "PBEsol+U single point with band energies (26 atoms, 128 k-points, bands at 141 k-points, spin-polarised): 50 s on 16 vCPUs (AMD EPYC).", "PBEsol+U single point with band energies, 2 runs (26 atoms, 128 k-points, spin-polarised): 3.5 min (bands at 30 k-points) and 6.4 min (bands at 90 k-points) on 4 vCPUs (Intel Xeon Platinum 8488C).", "PBEsol+U DFPT permittivity and Born charges with their ground state (26 atoms, 36 k-points, 144-point k-mesh for the field's response in a reduced basis, spin-polarised): 8.4 min on 16 vCPUs (AMD EPYC).", "phono3py and FourPhonon, phonon Boltzmann transport with three-phonon scattering and randomly sampled four-phonon processes, after a fit of force constants to given forces (26 atoms, 189 three-phonon q-points): 18 min on 16 vCPUs (AMD EPYC).", "Together these used 74 vCPU-hours and 58 s of an H100."]}}